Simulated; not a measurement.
{"formula": "LaRh2Ge2", "space_group": "I4/mmm", "property": "dilute substitutional solute", "of": {"solute": "P"}, "method": {"name": "r²SCAN supercell, relaxed in a fixed cell and corrected for its strain", "program": "dft", "known_error": "In pure non-magnetic metals, plain r²SCAN missed 22 measured heats of solution by 0.13 eV on average and up to 0.5, 32 changes of volume by 0.6 Å³ and up to 3.8, with transition metals' the worst, and 18 bindings with a vacancy by 0.07 eV and up to 0.2, and all three heats at saturation were 0.3 to 0.7 eV too high; no compound was checked."}, "notes": ["One atom of P took the place of one of Ge or Rh or La in a supercell of 50 atoms that repeats every 9.4 Å, and the atoms were relaxed in the fixed cell. Each of three unlike sites was calculated."], "caution": "Some of these results are doubtful; see the notes after them.", "structure": {"cell": {"a": 4.19, "c": 10.648}, "sites": [["La", "2a", 0, 0, 0], ["Rh", "4d", 0, 0.5, 0.25], ["Ge", "4e", 0, 0, 0.3714]], "relaxed_in": "r²SCAN", "starting_structure": "a calculated one from the Materials Project"}, "values": {"replaces": "Ge", "heat_of_solution_from_its_element_eV": -1.66, "chemical_potential_of_the_replaced_atom_for_that_heat_from_its_element_eV": -1.11, "heat_of_solution_at_saturation_eV": 0.16, "change_of_volume_Å3_per_solute_atom": -4.1}, "ground_state": {"method": "r²SCAN", "program": "dft", "energy_above_hull_meV_per_atom": 0, "magnetic_order": "none"}, "notes_on_the_results": {"notes": ["Its heat of solution on Ge is −1.66 eV, counted from black P (space group Cmce; measured enthalpies usually start from red P or else from white P, which lies higher), so dissolving it gives off heat. That is for the growth of the host that favours the solute most, with a chemical potential, counted from the element at 0 K, of −1.11 eV for Ge, in equilibrium with solid LaRh₂Ge from OQMD. The heat would be 0.83 eV on Rh and 1.36 eV on La, in the growth that favours each. So those differences needn't be site preferences. The P prefers the site of Ge to that of Rh by 2.98 eV where the host is grown poorest in Ge, the site of Ge to that of Rh by 1.90 eV where it is poorest in Rh, and the site of Ge to that of Rh by 1.70 eV where it is poorest in La. At saturation the heat on Ge is 0.16 eV, with chemical potentials, counted from the elements at 0 K, of −1.05 eV for P and −0.34 eV for Ge, in equilibrium with solid LaP from the Materials Project and solid LaRh₆Ge₄ from the Materials Project. The higher the heat at saturation, the less dissolves.", "With the P on Ge, relaxing moves the nearest atoms: 4 Rh by 0.07 Å inwards; 1 Ge by 0.02 Å outwards. The P ends 0.07 Å off the site, and as nearest neighbours has 4 Rh at 2.36 Å and 1 Ge at 2.83 Å. By the cell's stress and the host's bulk modulus, each atom of P would shrink the crystal by 4.1 Å³, or 22% of a mean atom's volume. This state has no moments, and no run started with one on the solute.", "On Rh the P would change the volume by +4.5 Å³, ends 0.64 Å off the site, and has 4 Ge at 2.36 to 2.72 Å and 2 Rh at 2.43 Å. On La it would change the volume by −3.0 Å³, ends 1.15 Å off the site, and has 4 Rh at 2.48 Å and 1 Ge at 2.93 Å.", "No site between the atoms was calculated. Each cell was relaxed again after the P had been pushed 0.3 Å off its place, so that no symmetry could hold it. That lowered the cell's energy by 1.39 eV for the lone P on La, and the results above are for that form. A lower form may still have been missed. Zero-point motion and the entropy of vibrations are left out.", "The remaining notes are on the crystal's structure and ground state.", "Learned potentials relaxed some other structures of this formula and put them higher, and DFT didn't calculate them, so one may still be lower."]}, "run_times": {"this_property": ["Choice of a supercell: 3 s on 16 vCPUs (AMD EPYC).", "r²SCAN single point, 11 runs: from 23 s (5 atoms, 1,680 k-points) to 5.2 min (50 atoms, 168 k-points) on 16 vCPUs (AMD EPYC), summing to 21 min.", "r²SCAN relaxation in a fixed cell, 10 runs (50 atoms, 18 k-points): from 26 s (4 steps) to 2.3 min (11 steps) on 16 vCPUs (AMD EPYC), summing to 11 min.", "Together these used 8.6 vCPU-hours.", "Its runs, timed or not, include those on the perfect crystal, but not any shared ones behind its elements' energies and its competing phases."]}}